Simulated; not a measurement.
{"material": "amorphous SiO₂/largely crystalline HfO₂ with an oxide layer of 50% Li and 50% U", "family": "dipole layers between amorphous silica and largely crystalline hafnia", "design": {"dopant": "Li", "codopant": "U", "share": 50}, "added_cations_1e14_per_cm2": {"Li": 3.63, "U": 3.63}, "method": "Learned potentials made this structure. NEP89 quenched the two films, and PET-MAD relaxed them, and then, with every mass set to 25 u, melted the middle of the stack at 5000 K, held it at 3200 K for 4.5 ps, cooled it to 1400 K in 9 ps and then to 100 K, and relaxed it. r²SCAN at 500 eV (PAW, Γ point, dipole correction) then relaxed it for up to 12 steps, towards 0.12 eV/Å. Atoms tagged 0 stayed where the potentials put them, and those tagged 2 moved as one body. The undoped stacks' and crystalline oxides' values were calculated beforehand in the DFT code, with the same PAW files. A threshold shift is the vacuum step of a blank, which is the same stack with a layer of HfO₂, less this stack's.", "check_against_measurements": "This method missed its check: for six elements, differences between mean shifts were 0.32 V off, where 0.25 was allowed and predicting no change gives 0.44. That supports a large change's direction, and not its size. The other quantities are unchecked. No measured shift was compared for Li. No measured shift was compared for U.", "limits": "There is no silicon channel, gate metal or fixed charge, and the layer was put at the interface by hand. The potentials have no explicit long-range electrostatics. PET-MAD's energies favour large dipoles more than r²SCAN's do, so it probably exaggerates differences between layers. The slab's free faces can set its gap. The melt's height is fixed by an assumed volume for each oxide, which the added thickness mostly repeats.", "note": "This is one small glass. Its step scatters from glass to glass by 0.6 to 1.2 V, depending on the layer, so only the mean of many is a prediction. A state's shares are as the DFT code divides it among the atoms, and another division would give other shares.", "zero_of_the_shifts": "The blank only adds HfO₂ to HfO₂, which should shift nothing, yet its vacuum step lies 0.26 ± 0.05 V from that of the stack with no layer, for an unknown cause. So the zero of these shifts is unsure by about that much, and those from the blank were mostly more negative than the measured ones.", "threshold_shift_of_all_cells_V": {"mean": -0.603, "standard_error": 0.077, "cells": 122, "mean_from_the_stack_with_no_layer": -0.338}, "r2SCAN": {"vacuum_step_hafnia_less_silica_eV": -0.774, "slab_gap_eV": 0.982, "highest_filled_state_shares": {"O": 0.92, "Si": 0.04, "Hf": 0.0, "U": 0.0, "Li": 0.03}, "lowest_empty_state_shares": {"O": 0.12, "Si": 0.0, "Hf": 0.01, "U": 0.87, "Li": 0.0}, "threshold_shift_V": -1.149, "largest_force_left_eV_per_angstrom": 0.066, "dopants": {"Li": {"effective_coordination_number": 3.32, "oxygen_bond_angstrom": 1.965, "share_of_its_oxygens_on_Si": 0.58, "share_of_its_oxygens_on_Hf": 0.33}, "U": {"effective_coordination_number": 4.85, "oxygen_bond_angstrom": 2.045, "share_of_its_oxygens_on_Si": 0.19, "share_of_its_oxygens_on_Hf": 0.67}}, "Si_O_Si_bridges": 42, "oxygens_on_one_Si": 12, "O_O_bonds": 0}, "structure_from_the_learned_potentials": {"cell_angstrom": [10.5, 10.5, 29.0], "elements": "O O O O O Si O Si O O O O Si O Si O Si O Si O O O O Si O Si Si Si O Si O O O Si O Si Si O Si Si O O Si O O Si O Si O O O O O O O Si Si O O O O Si O O O O O O Si O O Si O O O O Hf O Hf Hf Hf Hf O O O O O O O Hf O O O O O O Hf O Hf Hf O O O O O O Hf O O O O Hf O Hf O O O Hf O Hf O O O O Hf O O O O O Hf Hf Hf O O Hf Hf O O Hf O Hf Hf Hf O O O U O O U O O O U Li O Li U O Li O O Li O O", "tags": "1110100010101001100111111110100100011111110100100011001110100000010000101121112222212122212111212212111121221121212122222211221222121111121121121111111111111111111111", "positions_angstrom": [[4.082, 1.966, 10.069], [2.247, 7.859, 9.986], [5.96, 5.937, 11.51], [7.817, 4.798, 7.971], [0.535, 2.942, 9.803], [1.522, 1.25, 6.221], [5.402, 3.393, 7.714], [4.64, 0.647, 6.352], [5.499, 9.64, 13.005], [2.52, 8.545, 5.4], [4.18, 4.899, 9.686], [1.077, 5.396, 6.701], [4.572, 0.521, 9.493], [9.558, 6.74, 7.932], [8.636, 4.002, 6.815], [9.56, 1.426, 14.284], [2.073, 7.23, 11.508], [3.071, 0.876, 6.106], [10.462, 2.067, 8.574], [0.739, 6.304, 11.488], [1.138, 5.276, 17.759], [7.596, 6.794, 9.661], [4.117, 1.377, 12.627], [9.912, 5.403, 11.474], [9.484, 0.908, 9.029], [9.501, 5.61, 15.613], [5.555, 9.43, 14.602], [1.106, 8.886, 6.118], [0.883, 2.809, 19.475], [4.436, 5.568, 5.719], [0.708, 10.421, 5.658], [2.03, 2.623, 11.742], [4.964, 9.688, 5.718], [10.241, 6.297, 6.513], [1.336, 2.779, 5.615], [6.572, 9.886, 11.812], [4.506, 5.277, 11.219], [7.809, 0.318, 12.338], [3.611, 2.443, 11.562], [9.355, 0.516, 12.921], [3.437, 6.359, 11.794], [9.552, 5.066, 9.941], [2.011, 4.146, 6.247], [9.903, 7.094, 15.016], [1.316, 8.785, 7.744], [4.153, 4.334, 8.199], [10.175, 1.359, 11.797], [5.995, 3.208, 6.19], [0.04, 7.7, 5.735], [4.352, 5.691, 7.34], [0.109, 4.451, 15.349], [9.811, 9.602, 15.831], [7.597, 3.036, 6.084], [9.241, 5.176, 5.846], [3.217, 10.102, 9.404], [0.48, 2.674, 11.38], [7.297, 6.829, 11.258], [9.753, 3.099, 7.556], [7.163, 8.392, 11.557], [5.626, 4.54, 5.325], [3.855, 8.33, 7.639], [4.02, 8.399, 6.01], [4.667, 7.1, 5.274], [5.421, 1.825, 5.586], [1.115, 1.322, 7.766], [5.749, 10.406, 10.473], [2.792, 3.655, 7.6], [5.012, 0.698, 7.936], [2.661, 8.774, 8.662], [3.067, 4.83, 5.205], [4.299, 3.872, 11.952], [8.626, 5.834, 8.901], [1.777, 10.309, 15.095], [1.667, 2.374, 16.691], [2.204, 2.026, 23.793], [3.95, 8.313, 17.939], [2.271, 1.761, 18.593], [2.548, 2.988, 14.324], [7.453, 8.424, 23.366], [2.202, 5.837, 22.271], [0.453, 8.425, 23.369], [0.453, 3.173, 23.368], [7.454, 6.95, 21.978], [9.268, 0.19, 20.139], [0.452, 9.675, 21.784], [3.657, 0.305, 17.937], [0.454, 1.702, 21.979], [5.704, 7.279, 23.792], [0.454, 4.425, 21.786], [3.763, 9.563, 19.572], [9.201, 9.718, 23.74], [1.828, 8.053, 16.37], [2.24, 5.602, 20.072], [0.981, 0.146, 17.844], [9.202, 2.026, 23.792], [6.636, 4.53, 17.961], [3.954, 8.423, 23.37], [7.452, 1.701, 21.978], [4.354, 2.073, 14.455], [5.702, 5.837, 22.27], [4.416, 8.382, 15.149], [3.79, 2.958, 18.996], [5.722, 5.714, 20.141], [3.783, 5.72, 17.795], [2.203, 7.277, 23.795], [5.378, 5.904, 14.9], [5.702, 0.588, 22.268], [9.203, 7.277, 23.794], [7.033, 1.478, 19.197], [1.964, 8.308, 19.568], [3.951, 4.423, 21.787], [0.368, 9.637, 19.47], [7.452, 9.674, 21.783], [2.245, 6.992, 18.045], [3.951, 9.673, 21.785], [8.238, 4.98, 14.806], [2.2, 9.718, 23.743], [2.202, 0.588, 22.269], [0.453, 6.952, 21.979], [9.203, 0.589, 22.267], [5.703, 2.028, 23.793], [5.702, 4.469, 23.745], [4.828, 0.266, 15.316], [9.414, 6.127, 20.163], [7.453, 3.173, 23.369], [3.953, 1.701, 21.98], [6.858, 7.115, 16.957], [3.952, 6.95, 21.982], [7.451, 4.424, 21.785], [2.2, 4.468, 23.746], [7.876, 2.684, 18.038], [9.203, 5.838, 22.27], [7.427, 10.053, 19.55], [7.446, 9.867, 17.552], [9.408, 1.835, 17.218], [0.716, 8.614, 14.43], [4.049, 4.768, 19.562], [9.202, 4.467, 23.742], [2.227, 0.366, 20.138], [0.125, 0.97, 16.04], [5.703, 9.719, 23.742], [0.335, 4.632, 19.564], [3.224, 9.583, 16.358], [3.953, 3.173, 23.37], [7.384, 7.818, 19.37], [10.226, 3.951, 12.173], [8.894, 4.051, 19.073], [8.351, 8.373, 16.614], [7.049, 9.02, 15.015], [1.942, 8.088, 12.878], [6.264, 4.419, 15.559], [5.536, 10.209, 20.13], [8.586, 6.173, 12.045], [5.881, 3.169, 13.965], [2.216, 4.215, 15.882], [3.794, 6.898, 13.986], [2.572, 5.813, 15.005], [4.979, 7.126, 16.711], [7.659, 5.935, 19.04], [10.05, 9.574, 13.149], [9.906, 9.752, 8.841], [9.068, 5.991, 17.141], [4.314, 3.475, 16.052], [9.384, 3.414, 14.069], [7.064, 2.777, 16.162], [9.747, 8.48, 18.309]]}, "structure_after_r2SCAN": {"cell_angstrom": [10.5, 10.5, 29.0], "elements": "O O O O O Si O Si O O O O Si O Si O Si O Si O O O O Si O Si Si Si O Si O O O Si O Si Si O Si Si O O Si O O Si O Si O O O O O O O Si Si O O O O Si O O O O O O Si O O Si O O O O Hf O Hf Hf Hf Hf O O O O O O O Hf O O O O O O Hf O Hf Hf O O O O O O Hf O O O O Hf O Hf O O O Hf O Hf O O O O Hf O O O O O Hf Hf Hf O O Hf Hf O O Hf O Hf Hf Hf O O O U O O U O O O U Li O Li U O Li O O Li O O", "tags": "1110100010101001100111111110100100011111110100100011001110100000010000101121112222212122212111212212111121221121212122222211221222121111121121121111111111111111111111", "positions_angstrom": [[4.064, 1.97, 10.06], [2.264, 7.852, 9.983], [5.958, 5.934, 11.498], [7.817, 4.798, 7.971], [0.538, 2.961, 9.787], [1.522, 1.25, 6.221], [5.402, 3.393, 7.714], [4.64, 0.647, 6.352], [5.484, 9.676, 13.002], [2.52, 8.545, 5.4], [4.17, 4.903, 9.685], [1.077, 5.396, 6.701], [4.56, 0.527, 9.486], [9.558, 6.74, 7.932], [8.636, 4.002, 6.815], [9.528, 1.445, 14.265], [2.081, 7.236, 11.505], [3.071, 0.876, 6.106], [10.462, 2.067, 8.574], [0.736, 6.327, 11.487], [1.036, 5.337, 17.75], [7.595, 6.798, 9.656], [4.028, 1.37, 12.625], [9.907, 5.431, 11.468], [9.488, 0.92, 9.048], [9.476, 5.658, 15.534], [5.54, 9.458, 14.597], [1.106, 8.886, 6.118], [0.81, 2.864, 19.462], [4.436, 5.568, 5.719], [0.708, 10.421, 5.658], [2.019, 2.694, 11.73], [4.964, 9.688, 5.718], [10.241, 6.297, 6.513], [1.336, 2.779, 5.615], [6.557, 9.9, 11.802], [4.505, 5.271, 11.216], [7.804, 0.327, 12.312], [3.589, 2.452, 11.545], [9.343, 0.54, 12.9], [3.428, 6.342, 11.802], [9.554, 5.077, 9.942], [2.011, 4.146, 6.247], [9.894, 7.123, 14.915], [1.316, 8.785, 7.744], [4.153, 4.334, 8.199], [10.175, 1.394, 11.793], [5.995, 3.208, 6.19], [0.04, 7.7, 5.735], [4.352, 5.691, 7.34], [0.1, 4.503, 15.3], [9.8, 9.612, 15.817], [7.597, 3.036, 6.084], [9.241, 5.176, 5.846], [3.208, 10.106, 9.399], [0.47, 2.708, 11.364], [7.286, 6.839, 11.247], [9.753, 3.099, 7.556], [7.12, 8.395, 11.556], [5.626, 4.54, 5.325], [3.855, 8.33, 7.639], [4.02, 8.399, 6.01], [4.667, 7.1, 5.274], [5.421, 1.825, 5.586], [1.115, 1.322, 7.766], [5.738, 10.425, 10.469], [2.792, 3.655, 7.6], [5.012, 0.698, 7.936], [2.661, 8.774, 8.662], [3.067, 4.83, 5.205], [4.316, 3.86, 11.939], [8.626, 5.834, 8.901], [1.777, 10.353, 15.105], [1.614, 2.417, 16.688], [2.11, 2.075, 23.783], [3.903, 8.321, 17.958], [2.185, 1.793, 18.595], [2.474, 3.033, 14.332], [7.36, 8.472, 23.356], [2.109, 5.886, 22.26], [0.36, 8.473, 23.358], [0.36, 3.222, 23.358], [7.36, 6.999, 21.968], [9.182, 0.236, 20.133], [0.359, 9.724, 21.773], [3.558, 0.325, 17.922], [0.361, 1.751, 21.968], [5.611, 7.327, 23.782], [0.36, 4.474, 21.775], [3.691, 9.602, 19.572], [9.108, 9.766, 23.729], [1.788, 8.083, 16.358], [2.155, 5.662, 20.053], [0.862, 0.206, 17.858], [9.109, 2.075, 23.782], [6.576, 4.573, 17.918], [3.861, 8.472, 23.359], [7.359, 1.75, 21.968], [4.271, 2.068, 14.446], [5.609, 5.886, 22.26], [4.414, 8.393, 15.141], [3.706, 2.996, 18.958], [5.627, 5.75, 20.109], [3.686, 5.717, 17.775], [2.11, 7.326, 23.784], [5.361, 5.902, 14.855], [5.609, 0.637, 22.257], [9.11, 7.325, 23.783], [7.01, 1.506, 19.136], [1.88, 8.361, 19.547], [3.858, 4.472, 21.777], [0.286, 9.689, 19.49], [7.359, 9.723, 21.772], [2.173, 7.029, 18.052], [3.858, 9.722, 21.774], [8.215, 4.986, 14.748], [2.107, 9.767, 23.732], [2.109, 0.637, 22.258], [0.36, 7.0, 21.969], [9.11, 0.637, 22.257], [5.61, 2.076, 23.782], [5.609, 4.518, 23.734], [4.82, 0.286, 15.321], [9.306, 6.189, 20.131], [7.36, 3.222, 23.358], [3.86, 1.75, 21.969], [6.808, 7.167, 17.004], [3.859, 6.998, 21.972], [7.358, 4.473, 21.775], [2.107, 4.517, 23.735], [7.835, 2.732, 17.996], [9.11, 5.886, 22.259], [7.347, 10.094, 19.554], [7.356, 9.823, 17.554], [9.358, 1.905, 17.154], [0.712, 8.647, 14.413], [3.951, 4.789, 19.566], [9.109, 4.515, 23.731], [2.144, 0.408, 20.129], [0.092, 0.994, 16.026], [5.61, 9.768, 23.731], [0.263, 4.678, 19.561], [3.212, 9.588, 16.358], [3.86, 3.221, 23.359], [7.241, 7.854, 19.409], [10.211, 3.978, 12.163], [8.837, 4.116, 19.027], [8.328, 8.39, 16.601], [7.044, 9.062, 15.0], [1.954, 8.106, 12.87], [6.232, 4.411, 15.51], [5.452, 10.296, 20.104], [8.583, 6.203, 12.035], [5.812, 3.136, 13.944], [2.178, 4.252, 15.907], [3.799, 6.891, 13.978], [2.542, 5.832, 15.015], [4.916, 7.113, 16.7], [7.553, 5.998, 19.02], [10.058, 9.611, 13.132], [9.884, 9.766, 8.766], [9.016, 6.078, 17.045], [4.286, 3.492, 16.016], [9.387, 3.43, 14.034], [7.032, 2.784, 16.12], [9.641, 8.536, 18.328]]}, "run_times": ["melt and quench of 2 cells with the learned potential PET-MAD, 64 runs (166 atoms): 2,204 to 5,526 s each on 4 vCPUs (AMD EPYC, Intel Xeon).", "r²SCAN relaxation, 127 runs (166 atoms): 460 to 5,782 s each on 16 vCPUs (AMD EPYC, Intel Xeon).", "HSE06 single point, 4 runs (166 atoms): 668 to 1,312 s each on 16 vCPUs (AMD EPYC, Intel Xeon)."]}